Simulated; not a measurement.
{"formula": "Ag2RhV2Se6", "space_group": "P-1", "property": "band gap", "method": {"name": "HSE06, without phonons or spin–orbit coupling", "program": "dft", "known_error": "In our tests on 44 magnetic insulators of 3d metals, HSE06 missed the measured gap, mostly an edge of absorption, by 0.7 eV on average, and was usually too wide."}, "notes": ["The least direct gap is taken within one spin.", "HSE06's band edges were sought on its k-mesh, at points where the ground state's bands lie at or near their edges, and where its own levels pointed to a narrower gap. So a place that symmetry doesn't fix is usually taken from those bands, and is only rough.", "HSE06 can open a false gap in a magnetic chalcogenide, pnictide or intermetallic compound of V, Cr, Fe, Co or Ni that is really a metal, or make a real gap far too wide: in one of our tests three times the measured one.", "Coordinates of k are in the reciprocal axes of the conventional cell.", "The remaining notes are on the crystal's structure and ground state.", "r²SCAN can choose the wrong magnetic order, or give one to a crystal that really has none."], "structure": {"cell": {"a": 6.036, "b": 6.133, "c": 7.757, "alpha": 78.2, "beta": 89.16, "gamma": 63.55}, "sites": [["Ag", "2i", 0.2904, 0.8595, 0.5075], ["Rh", "1a", 0, 0, 0], ["V", "2i", 0.2785, 0.3333, 0.9958], ["Se", "2i", 0.0457, 0.5994, 0.2114], ["Se", "2i", 0.3158, 0.7226, 0.8336], ["Se", "2i", 0.369, 0.9281, 0.189]], "relaxed_in": "r²SCAN", "starting_structure": "a calculated one from the Alexandria database"}, "values": {"band_gap_eV": 0.75, "gap_type": "between opposite spins", "valence_top_at": "zone-boundary point k = (0, 0, 0.5)", "conduction_bottom_at": "near k = (0.34, 0.23, 0.05)", "least_direct_gap_eV": 1.44, "least_direct_gap_at": "near k = (0.25, 0, 0)"}, "ground_state": {"method": "r²SCAN", "program": "dft", "energy_above_hull_meV_per_atom": 41, "band_gap_eV": 0.38, "magnetic_order": "ferromagnetic"}, "notes_on_the_results": {"notes": ["The valence top is in the minority spin, and the conduction bottom in the other.", "The remaining notes are on the crystal's structure and ground state.", "The crystal's relaxation began in space group C2/m with 11 atoms in the primitive cell, and didn't keep that symmetry."]}, "run_times": {"this_property": ["HSE06 single point with band energies (11 atoms, 48 k-points, bands at 8 k-points, spin-polarised): 2.0 min on 16 vCPUs (Intel Xeon).", "PBEsol+U single point (11 atoms, 12 k-points, spin-polarised): 10 s on 4 vCPUs (Intel Xeon).", "PBEsol+U single point, 3 runs (11 atoms, 12 k-points, spin-polarised): 7 to 8 s each on 16 vCPUs (Intel Xeon), summing to 22 s.", "PBEsol+U search for the lowest filling of the orbitals (11 atoms, 12 k-points, spin-polarised, light settings): 48 s on 4 vCPUs (Intel Xeon).", "HSE06 single point with band energies (11 atoms, 48 k-points, bands at 8 k-points, spin-polarised): 16 min on 16 vCPUs (Intel Xeon).", "Together these used 4.9 vCPU-hours."]}}